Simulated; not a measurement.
{"formula": "Cs2UI5Br", "space_group": "Cm", "property": "magnetic ground state among collinear orders", "method": {"name": "r²SCAN+U (U = 1 eV on uranium)", "program": "dft", "known_error": "On oxides and halides of Ce and uranium we have tested it on only two measured magnets, which are too few to give its error."}, "notes": ["The moments are spins alone, and a site's is that within a sphere whose radius is about 0.4 of its atom's shortest bond.", "A label such as I1 counts that element's sites, in the structure's order.", "The values with spin–orbit coupling rest on a further run, with no atom moved and the spins started along c. All the others leave it out. A small change in an actinide's spin doesn't show that the coupling matters little.", "The moments on uranium are the spins alone, without the orbital moment, which opposes the spin and is usually as large or larger. The real moments on uranium, and their order, may be quite different, or they may vanish.", "In our tests on UO₂, CeO₂ and CeF₃, the gap in r²SCAN+U was about 1 to 3 eV too narrow (against the measured gaps in Chen and Kaltsoyannis, J. Phys. Chem. C 126, 11426, 2022; Lukens et al., Chemical Science, 2023; and Itoh et al., Journal of Luminescence, 2009).", "With spin–orbit coupling a gap in r²SCAN+U is usually too narrow, so it needn't be nearer the real one than the gap without."], "caution": "Some of these results are doubtful; see the notes after them.", "structure": {"cell": {"a": 14.432, "b": 8.511, "c": 8.709, "beta": 126.74}, "sites": [["Cs", "2a", 0, 0, 0], ["Cs", "2a", 0.4969, 0, 0.4683], ["U", "2a", 0.2453, 0, 0.7228], ["I", "2a", 0.5033, 0, 0.0196], ["I", "4b", 0.2285, 0.2487, 0.9547], ["I", "4b", 0.2699, 0.2502, 0.5012], ["Br", "2a", 0.0089, 0, 0.4457]], "relaxed_in": "r²SCAN+U (U = 1 eV on uranium)", "starting_structure": "a calculated one from the Alexandria database"}, "values": {"magnetic_order": "antiferromagnetic", "kind_of_order_is_decided_in_this_method": false, "net_moment_μB_per_formula_unit": 0.0, "site_moments_μB": {"U": [2.01, -2.01], "I1": [0.04, -0.04], "Br": [0.03, -0.03]}, "with_spin_orbit": {"sizes_of_spin_moments_μB": {"U": 1.89}}, "without_it_on_the_same_k_points": {"sizes_of_spin_moments_μB": {"U": 2.01}}, "list_of_orders": [{"order": "the ground state's order (spins opposed in all of the U–U pairs at 8.38 Å and all at 8.42 Å)", "energy_meV_per_magnetic_atom": -0.5}, {"order": "spins opposed in half of the U–U pairs at 8.38 Å and half at 8.42 Å", "energy_meV_per_magnetic_atom": -0.5}, {"order": "spins opposed in all of the U–U pairs at 8.38 Å and none at 8.42 Å", "energy_meV_per_magnetic_atom": -0.3}, {"order": "spins opposed in none of the U–U pairs at 8.38 Å and all at 8.42 Å", "energy_meV_per_magnetic_atom": -0.1}, {"order": "parallel spins", "energy_meV_per_magnetic_atom": 0}]}, "ground_state": {"method": "r²SCAN+U", "program": "dft", "energy_above_hull_meV_per_atom": 1}, "notes_on_the_results": {"notes": ["By their coarse meshes of k-points, the list's energies can be several meV off.", "The crystal's relaxation began in space group I4mm with 9 atoms in the primitive cell, and didn't keep that symmetry.", "The magnetic order is undecided, since the lowest states are too close to rank with confidence. One of them has a net moment of 2.0 μB per formula unit, and the values are for another. Spins are opposed in all of the U–U pairs at 8.38 Å and in all at 8.42 Å. The spins form alternating (100) layers, 5.8 Å apart. In the usual tetragonal axes of the undistorted crystal, they are (001) layers. With its spins parallel, the net moment is 2.00 μB per formula unit, which counts the spin outside the spheres too. The spins lie 8.4 Å or more apart and hardly couple, so they would be paramagnetic at all but the lowest temperatures.", "This is the lowest state found from six collinear starts. The list's distances and energies, per U, are from rougher runs with fewer k-points, on the structure relaxed from parallel spins. With the full k-points, and relaxed only where that promised a gain, this state lies 0.5 meV per U below parallel spins. Relaxing this order promised next to no gain, so its structure is the one to which the parallel start relaxed. The gap depends on the order: in r²SCAN+U and on the same k-points, another state, with a net moment of 2.0 μB per formula unit, has a gap that is 0.14 eV narrower. The list leaves out the state without moments, which lies at +1263.", "The electrons with a U may settle in several states, and this is the lowest that a search found in this cell. The orbitals with a U have less symmetry than the starting structure, and the atoms were free to follow. An order of f orbitals can distort a crystal far more here than it really does. A run that starts from free atoms' orbitals, with high parallel spins, ends instead in another insulating state. That lies 40 meV per atom above the lowest state that a search of the orbitals finds, with both on a starting guess that a learned potential had relaxed and DFT hadn't."]}}